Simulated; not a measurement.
{"formula": "K2AsH", "space_group": "Cmcm", "property": "lattice thermal conductivity", "of": {"temperature_K": 300}, "method": {"name": "the phonons' Boltzmann equation with three-phonon, four-phonon and isotope scattering, and wave-like tunnelling between branches, on forces from r²SCAN+rVV10", "program": "The DFT code, phono3py 4.13 and FourPhonon 1.3, with our own scripts for the force constants", "known_error": "In our tests near 300 K, some in PBEsol, crystals that were too anharmonic for this method or had imaginary modes came out at 0.3 to 4 times the measured value."}, "notes": ["The crystal is taken as perfectly ordered, and any mixing of its elements on one kind of site, as in a solid solution, would usually lower the conductivity, and greatly if their masses differ widely.", "Wavevectors q are in the reciprocal axes of the conventional cell.", "The remaining notes are on the crystal's structure and ground state.", "The gap in r²SCAN+rVV10 is typically 20 to 30% too narrow, by our tests."], "caution": "Some of these results are doubtful; see the notes after them.", "structure": {"cell": {"a": 8.081, "b": 7.527, "c": 8.075}, "sites": [["K", "8e", 0.2485, 0, 0], ["As", "4c", 0, 0.255, 0.25], ["H", "4c", 0, 0.0501, 0.25]], "relaxed_in": "r²SCAN+rVV10", "starting_structure": "a calculated one from the Alexandria database"}, "values": {"conductivity_W_per_m_K": null}, "ground_state": {"method": "r²SCAN+rVV10", "program": "dft", "energy_above_hull_meV_per_atom": 0, "magnetic_order": "none"}, "notes_on_the_results": {"notes": ["The conductivity isn't settled, since in displacements as large as thermal motion's at 300 K the cubic forces are 31.3% of the harmonic ones, and we trust force constants of the lattice at rest only up to 30%. The fitted force constants give no imaginary phonon.", "The calculation gives its phonons a mean width of 17.8% of their frequencies, counting none as over 100%, which is too wide for the method, whose limit is 8%. That width may be the method's error, since the crystal has stiff bonds, with phonons up to 2018 cm⁻¹, and where such bonds swing, as in a molecular ion, this method can overstate four-phonon scattering. Without four-phonon scattering, whose calculated rates are unsure once they are so high, the mean width would be 1.3%. The solution itself came to 2.13 W/(m K), as a mean over directions. That and the figures below may be far off, and count as no values. In our tests, crystals that were too anharmonic mostly came out at 0.4 to 0.9 times their measured conductivities, but CuI at 4 times. The force constants were fitted to the forces in 140 randomly displaced supercells, with Born charges found by perturbation theory with r²SCAN.", "By direction, the solution came to 1.88 W/(m K) along a, 2.54 along b and 1.97 along c.", "The heat capacity is 1.16 MJ/(m³ K). In displacements as large as classical thermal motion's, the cubic forces are 31% of the harmonic ones. The strongest bonds set that figure, which says little of a loosely held atom. Over all the modes, most of which carry little heat, the phonons' widths are on average 17.8% of their frequencies, and would be 1.3% without four-phonon scattering. Four-phonon collisions make 29% of the scattering of those that carry the heat.", "Half of the heat is carried by phonons below 39 cm⁻¹, and nine tenths below 88, in a spectrum that reaches 2018 and whose widest gap runs from 421 to 2002. Half is carried by free paths of over 14 nm, in modes that hold 2.3% of the heat capacity. Half is carried by phonons that are faster than 1.9 km/s, and half by those that live longer than 6.9 ps. These medians follow whichever modes still carry the heat, so more scattering can raise them.", "By frequency, in steps of 20 cm⁻¹ from zero, the shares of the heat are 23, 28, 23, 13, 7 and 4%, with 3% above 120. By branch, counted from the lowest at each wavevector, the first 6 carry 21, 26, 27, 6, 7 and 2%, and the other 18 together 10%.", "These are the 8 modes with the largest shares of the heat on this mesh of 1,458 wavevectors, each with its number of equivalent wavevectors, its frequency, speed and lifetime, and their joint share: branch 3 at q = (0, 1/9, 0), ×2, 17 cm⁻¹, 3.5 km/s, 80 ps, 2.5%; branch 3 at q = (1/9, 0, 0), ×2, 16 cm⁻¹, 3.5 km/s, 74 ps, 2.1%; branch 2 at q = (1/9, 1/9, 0), ×4, 14 cm⁻¹, 2.0 km/s, 120 ps, 2.1%; branch 3 at q = (0, 0, 1/9), ×2, 16 cm⁻¹, 3.5 km/s, 75 ps, 2.1%; branch 2 at q = (0, 1/9, 1/9), ×4, 14 cm⁻¹, 2.0 km/s, 120 ps, 2.1%; branch 2 at q = (1/9, 1/9, 1/9), ×8, 17 cm⁻¹, 2.2 km/s, 42 ps, 1.5%; branch 3 at q = (1/9, 1/9, 0), ×4, 22 cm⁻¹, 3.2 km/s, 33 ps, 1.4%; branch 3 at q = (0, 1/9, 1/9), ×4, 21 cm⁻¹, 3.1 km/s, 29 ps, 1.2%. The modes nearest Γ also stand for the longer waves that the mesh misses, so their shares, and those of the lowest frequencies, depend on the mesh. The four-phonon rates are sampled at random, so the lifetime and share of a mode that is scattered mostly that way can be far off.", "It would be 64% higher without four-phonon scattering, the same with one isotope of each element, and 2% lower by relaxation times, which treat every collision as resisting the flow. The rise without four-phonon scattering is more than those collisions' share suggests, partly since it rests on modes with little other scattering, which are sampled coarsely. Tunnelling between modes gives 16% of it, or 0.33 W/(m K), which is left out of the shares of the heat above. Our own correction for the longest sound waves, which phono3py's mesh samples poorly, gives 8% of the conductivity. In grains of 100 nm, whose walls scatter every phonon, it is 1.68 W/(m K), or 79% as much. That includes 0.33 W/(m K) of tunnelling, which was calculated again with the walls' scattering added to the modes' widths. Of the heat in those grains, tunnelling aside, half is carried below 48 cm⁻¹ and nine tenths below 96, and the lowest three branches carry 68%. With tunnelling, the conductivity within such a grain is 1.46 W/(m K) along a, 2.03 along b and 1.56 along c. Tunnelling isn't calculated again for the mean values without four-phonon scattering and with one isotope of each element, but is held at 0.33 W/(m K).", "By the fitted force constants, the lowest optical mode at Γ is 71 cm⁻¹, with 77% of its kinetic energy on As and 22% on K; and the lowest mode of the waves that double the cell, at q = (0, 0, 1/2), is 34 cm⁻¹, moving the atoms mostly along b, with 52% of its kinetic energy on K and 47% on As. Under 40 cm⁻¹ the fit can be off by tens of cm⁻¹, and can hide a weak instability. A mode can be low because its atoms are heavy, so these shares needn't show which atom is held most loosely.", "At 300 K its phonons are strongly damped. Heat then also shifts their frequencies, which is left out, and can change the value by a third or more. The widths and the four-phonon share may be too high, and the conductivity too low, since the crystal has stiff bonds, with phonons up to 2018 cm⁻¹, and where such bonds swing, as in a molecular ion, this method can overstate four-phonon scattering. Hydrogen's zero-point motion is large, and its effect on the force constants is left out. In our test, r²SCAN gave LiH 1.5 times its measured conductivity, and NaH 3 times a pressed pellet's.", "A separate calculation of its harmonic spectrum, by frozen waves, found no imaginary mode at its own wavevectors."]}, "run_times": {"this_property": ["Drawing of randomly displaced supercells: 2 s on 4 vCPUs (AMD EPYC).", "r²SCAN+rVV10 single point, 130 runs: from 4 s (32 atoms, 2×2×2 k-mesh) to 24 s (40 atoms, 2×2×2 k-mesh) on 16 vCPUs, summing to 25 min.", "r²SCAN+rVV10 single point, 14 runs (24 atoms): from 9 s (6 k-points) to 29 s (2×2×2 k-mesh) on 4 vCPUs (Intel Xeon), summing to 3.2 min.", "r²SCAN DFPT permittivity and Born charges with their ground state (8 atoms, 96 k-points, further k-points of its own for the field's response): 23 s on 16 vCPUs (Intel Xeon).", "phono3py and FourPhonon, phonon Boltzmann transport with three-phonon scattering and randomly sampled four-phonon processes, after a fit of force constants to given forces (8 atoms, 1,458 three-phonon q-points): 5.7 min on 16 vCPUs (AMD EPYC).", "Together these used 8.6 vCPU-hours."]}}